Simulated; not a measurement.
{"formula": "Tl4CrI6", "space_group": "Cccm", "property": "a calculation that gave no result", "of": {"calculation": "magnetocrystalline anisotropy", "settings": {"functional": "r2SCAN", "self-consistent": false}}, "method": {"name": "magnetocrystalline anisotropy, for the crystal as relaxed in r²SCAN+U+rVV10 (U = 1 eV on Cr)", "program": "dft"}, "notes": ["The remaining notes are on the crystal's structure and ground state.", "In our tests on five chlorides and bromides, the gap in r²SCAN with a U was up to 1.5 eV too narrow.", "r²SCAN+U+rVV10 can choose the wrong magnetic order, or give one to a crystal that really has none."], "structure": {"cell": {"a": 12.61, "b": 13.066, "c": 9.657}, "sites": [["Tl", "8g", 0.1475, 0, 0.25], ["Tl", "8h", 0, 0.3609, 0.25], ["Cr", "4e", 0.25, 0.25, 0], ["I", "8k", 0.25, 0.25, 0.2844], ["I", "8l", 0.0375, 0.1741, 0], ["I", "8l", 0.1651, 0.4836, 0]], "relaxed_in": "r²SCAN+U+rVV10 (U = 1 eV on Cr)", "starting_structure": "a measured one from the Crystallography Open Database"}, "ground_state": {"method": "r²SCAN+U+rVV10", "program": "dft", "energy_above_hull_meV_per_atom": 0, "magnetic_order": "antiferromagnetic"}, "notes_on_the_results": {"notes": ["The anisotropy is not settled, since the spins' response to spin–orbit coupling comes out unstable. An unstable response may be the method's fault, or the calculated collinear order may be no minimum.", "The remaining notes are on the crystal's structure and ground state.", "The spins lie 7.9 Å or more apart and hardly couple, so they would be paramagnetic at all but the lowest temperatures."]}, "run_times": {"this_calculation": ["r²SCAN single point with force-theorem magnetic anisotropy, stopped by an error, 2 runs (44 atoms, 8 k-points, spin-polarised): 23 to 26 min each on 16 vCPUs (AMD EPYC).", "r²SCAN single point with force-theorem magnetic anisotropy, stopped by an error (44 atoms, 8 k-points, spin-polarised): 13 min on 32 vCPUs (AMD EPYC).", "Together these used 20 vCPU-hours."]}}